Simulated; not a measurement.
{"formula": "Pd2Ge", "space_group": "P-62m", "property": "relaxed structure and ground state", "method": {"name": "rVV10", "program": "VASP 6.6.1", "in_general": "The crystal is relaxed with density functional theory in VASP, a plane-wave PAW code, using rVV10, a nonlocal van der Waals functional, with spin. DFT starts from a learned potential's guess (PET-MAD or PET-OMat) where that lies near the starting structure, and from the starting structure too where the guess goes far. A few collinear magnetic orders are tried wherever a moment survives, and the relaxation keeps the starting symmetry unless such an order lowers it. All this is at 0 K, for perfectly ordered crystals, without zero-point energy, spin–orbit coupling or a Hubbard U. VASP gives the energies, forces and stresses, and our own optimiser moves the atoms and the cell, with the stress corrected for the finite cutoff."}, "structure": {"cell": {"a": 6.827, "c": 3.536}, "sites": [["Pd", "3f", 0.3925, 0, 0], ["Pd", "3g", 0.7318, 0, 0.5], ["Ge", "1a", 0, 0, 0], ["Ge", "2d", "1/3", "2/3", 0.5]], "relaxed_in": "rVV10", "starting_structure": "a calculated one from the Materials Project", "before_relaxation": {"space_group": "P-62m", "cell": {"a": 6.693, "c": 3.498}, "sites": [["Pd", "3f", 0.3936, 0, 0], ["Pd", "3g", 0.7334, 0, 0.5], ["Ge", "1a", 0, 0, 0], ["Ge", "2d", "1/3", "2/3", 0.5]]}}, "values": {"volume_Å3_per_atom": 15.86, "density_g_per_cm3": 9.96, "formation_energy_eV_per_atom": -0.462, "band_gap_eV": 0.0, "magnetic_order": "none"}, "notes_on_the_results": {"notes": ["Relaxed Pd₂Ge: space group P-62m, 9 atoms in the primitive cell, 15.86 Å³ per atom, 9.96 g/cm³", "Neighbours: Pd1 has 5 Ge (1 at 2.68 and 4 at 2.75 Å) and 6 Pd (2 at 2.91 and 4 at 2.96 Å). Pd2 has 4 Ge (2 at 2.53 and 2 at 2.55 Å) and 6 Pd (2 at 2.91 and 4 at 2.96 Å). Ge1 has 9 Pd (6 at 2.55 and 3 at 2.68 Å) [tricapped trigonal prism]. Ge2 has 9 Pd (3 at 2.53 and 6 at 2.75 Å). The shortest Ge–Ge distance is 3.54 Å.", "Formation energy: −0.462 eV per atom, from fcc Pd (space group Fm-3m, ferromagnetic in rVV10, unlike the real metal) and Ge (space group Fd-3m).", "Magnetism: no moments. No lower state came from starting with parallel spins.", "Band gap (rVV10): none, so it is a metal. Its electrons could fill whole bands, but these overlap the next by at least 1.78 eV. The density of states at the Fermi level, averaged over about 0.1 eV, is 0.23 per eV per atom."]}, "run_times": {"this_calculation": ["VASP, rVV10 single point, 4 runs (9 atoms): from 42 s (225 k-points, light settings) to 1.7 min (225 k-points, spin-polarised, light settings) on 16 vCPUs, summing to 4.6 min.", "The learned potential PET-OMat, finite-difference Hessian to precondition DFT's relaxation (9 atoms): 14 s on 4 vCPUs (AMD EPYC).", "VASP, rVV10 relaxation (9 atoms, 225 k-points, 5 steps): 5.2 min on 16 vCPUs (AMD EPYC).", "VASP, rVV10 single point with band energies (9 atoms, 396 k-points, bands at 98 k-points): 2.6 min on 16 vCPUs (Intel Xeon).", "Together these used 3.3 vCPU-hours."]}}